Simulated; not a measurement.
{"formula": "Nb2BN", "space_group": "Cmcm", "property": "surface energy and work function", "of": {"face": "(0 1 0)", "termination": "N, with Nb at 0.23 Å beneath it as cut"}, "method": {"name": "r²SCAN on a slab", "program": "dft", "known_error": "In our r²SCAN tests, work functions were 0.2 eV too low on average and up to 0.7 (37 faces of 16 crystals), and five elements' mean surface energies within 21% of measurement; compounds' are untested."}, "notes": ["The surface stress is rough: in our test on one face of a metal, it went from 0.8 to 1.9 N/m with the mesh and the thickness.", "The cut breaks 40.6 Nb–Nb (3.31 Å) and 20.3 Nb–N (2.23 Å) bonds per nm², for the two new faces together.", "The slab is bare and stoichiometric. A learned potential (PET-OMat) chose its cut and starting positions, from which r²SCAN relaxed it. A reconstruction may have been missed, and no other thickness was tried."], "values": {"surface_energy_J_per_m2": 1.69, "work_function_eV": 2.85, "tensile_surface_stress_averaged_over_directions_N_per_m": 4.1, "outer_atoms_move_out_from_slab_middle_A": {"N": 0.01}}, "structure": {"cell": {"a": 3.166, "b": 17.91, "c": 3.115}, "sites": [["Nb", "4c", 0, 0.073, 0.25], ["Nb", "4c", 0, 0.3187, 0.25], ["B", "4c", 0, 0.4728, 0.25], ["N", "4c", 0, 0.1944, 0.25]], "relaxed_in": "r²SCAN", "starting_structure": "a calculated one from the Open Quantum Materials Database", "slab": {"atoms": 16, "thickness_A": 17.9, "surface_cell": {"a": 3.12, "b": 3.17, "gamma": 90.0}}}, "ground_state": {"method": "r²SCAN", "program": "dft", "energy_above_hull_meV_per_atom": 33, "magnetic_order": "none"}, "run_times": {"this_property": ["The learned potential PET-OMat, first guess at the structure, which DFT may not use (8 atoms): 9 s on 4 vCPUs (AMD EPYC).", "The learned potential PET-OMat, screening and relaxations of candidate slabs, 3 runs (at most 112 atoms): from 20 s (1 face) to 2.7 min (15 faces) on 16 vCPUs, summing to 3.6 min.", "r²SCAN relaxation in a fixed cell (16 atoms, 144 k-points, cell with vacuum, 5 steps): 34 s on 4 vCPUs (Intel Xeon 6975P-C).", "r²SCAN relaxation in a fixed cell, 2 runs (32 atoms, 48 k-points, cell with vacuum): 34 s (7 steps) and 41 s (6 steps) on 16 vCPUs (AMD EPYC).", "r²SCAN single point (16 atoms, 324 k-points, cell with vacuum): 88 s on 4 vCPUs (AMD EPYC 7R43).", "r²SCAN single point, 5 runs: from 11 s (8 atoms, 2,592 k-points) to 35 s (32 atoms, 108 k-points, cell with vacuum) on 16 vCPUs (AMD EPYC), summing to 1.7 min.", "Together these used 1.9 vCPU-hours.", "These runs were for 3 cuts of its faces together."]}}